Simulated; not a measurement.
{"property": "XPS core-level shifts at a defect", "host": "monoclinic ZrO₂", "formula": "ZrO2", "space_group": "P2_1/c", "defect": "C on a site of O next to C on a site of O", "symbol": "C_O–C_O(+2)", "charge": 2, "series": ["Core-level shifts of C in monoclinic ZrO₂", "Core-level shifts of the host's atoms around a guest on a site of O next to C on a site of O in monoclinic ZrO₂"], "method": "Every value is calculated by DFT, and not measured, in the plane-wave PAW program VASP 6.6.1. The cell has 144 sites, on a lattice from r²SCAN in our DFT code, with one mean-value k-point, a cutoff of 410 eV and the PAW files C, O and Zr_sv. The start is the lowest state of this charge in an earlier search of many sites, shapes and spins, in r²SCAN and HSE06. Its relaxation is in the meta-GGA r²SCAN, as a closed shell. That state's bonds, charges and core levels are used to choose at most three atoms, within 5.5 Å of the defect. On that structure, r²SCAN, the screened hybrid HSE06 and the GGA PBEsol give each one's binding energy as the difference of two total energies (ΔSCF), without and with a whole core hole. Its electron leaves the cell, the valence electrons relax, and the atoms and the other core electrons are held. The hole has no spin, and there is no spin–orbit coupling. Such an energy holds a constant of the PAW file, so only its shift is given, from a reference in the same supercell. Our own code aligns each cell with the perfect one by its far atoms' core levels, and takes out the potential of a charged defect's images, as Kumagai and Oba's point charges (Phys. Rev. B 89, 195205) in the crystal's calculated static permittivity. Bader charges are from critic2, with the smooth valence density summed in the whole density's basins, so they can differ from all-electron ones. None is given for two C atoms that are under 1.3 Å apart, as the division of so short a bond is unreliable. The warm-ups start from neutral atoms' density, which in a charged cell draws a harmless warning from VASP's mixer (BRMIX).", "definitions": "A positive shift is to a higher binding energy. It's that between two peaks of one sample, with one Fermi level, in the limit of few defects. A defect that moves the Fermi level also moves all the peaks together, which isn't counted. A charged defect's own potential is counted, with no screening by free carriers or by a nearby defect of the other sign. The initial-state part is from the Kohn–Sham core level in the ground state, and the screening part is the rest, which is negative where the electrons screen the hole better than at the reference. The final state is the one that an SCF with a closed shell reached, and there are no satellites, widths or intensities. Few atoms lie beside a dilute defect, so a shift doesn't show that its peak could be seen. A small v is a vacancy.", "lab_check": "This method missed its lab check, whose mark was a mean miss of 25%. On 36 shifts of a host's atom with one or two known bonds changed, r²SCAN's mean miss was 0.63 eV, or 56% of the measured shifts' mean size (59% in HSE06 and 52% in PBEsol). Of the 34 that were measured at 0.3 eV or more, it gave 33 the right sign and 1 almost no shift, but it gave the smaller shift of Si–H in silicon the wrong sign. All are lines of O, C, Si, Ge or As, so no metal's line was checked, and none was measured at a lone defect in a bulk crystal. They are of the same bond at a surface, at an interface or in a film, where its strain, screening and charge differ. Our shift was too large in 13 of the 14 where our defect was charged (mostly O–H), and too small in 15 of the 22 where it was neutral. On 6 shifts between two forms of a guest, mostly in heavily doped or implanted samples, r²SCAN's mean miss was 2.55 eV (89%), with every sign right. Most of that miss is from two shifts in SiO₂ between forms of opposite charge, which it made about 2.5 times too large.", "known_error": "In our tests in r²SCAN, a cell about twice as large moved 35 shifts at 16 charged defects by a mean 0.02 eV (1.5% of their mean size) and at most 0.08, and 12 shifts at 6 neutral ones by a mean 0.04 eV (6%) and at most 0.15, at a deep defect in silicon. A cutoff of 600 eV with harder PAW files for the light elements moved 20 shifts by a mean 0.01 eV (0.7%). Like atoms' core levels in the perfect cells differ by up to 0.04 eV, and mostly by under 0.01, so a shift of under 0.1 eV means little. Searching 61 defects again, with three times the random moves, found a lower state at 7 of their 183 stable charges (4%).", "notes": ["A list of an atom's neighbours stops at twelve or fourteen, and may skip mere contacts, so more atoms can lie within its range of lengths."], "lines": [{"line": "C 1s", "atom": "C1", "which": "the defect's own C", "neighbours_in_r²SCAN": "1 C at 1.25 Å and 3 Zr at 2.36 to 2.75 Å", "against": "the line of C_i(+4) in the same crystal", "note": "With the hole in the reference the lowest empty level lies only 0.03 eV in r²SCAN and 0.03 eV in PBEsol above the highest filled one, at this k-point. So some charge may have fallen towards that hole, or another final state may lie close by, and this shift is less sure.", "shift_eV": {"r²SCAN": -7.93, "HSE06": -8.18, "PBEsol": -7.34}, "agreement_between_methods": "The three methods agree on the sign. They span 0.84 eV, or 11% of their mean size.", "parts_in_r²SCAN_eV": {"initial_state": -6.99, "screening": -0.94}, "alignment_and_images_included_in_r²SCAN_eV": -0.38, "reference_sites_in_r²SCAN": [{"neighbours": "3 O at 1.28 to 1.29 Å and 3 Zr at 2.48 to 2.87 Å", "Bader_charge_e": 2.27}]}, {"line": "C 1s", "atom": "C2", "which": "the defect's own C", "neighbours_in_r²SCAN": "1 C at 1.25 Å and 3 Zr at 2.38 to 2.72 Å", "against": "the line of C_i(+4) in the same crystal", "note": "With the hole in the reference the lowest empty level lies only 0.03 eV in r²SCAN and 0.03 eV in PBEsol above the highest filled one, at this k-point. So some charge may have fallen towards that hole, or another final state may lie close by, and this shift is less sure.", "shift_eV": {"r²SCAN": -8.06, "HSE06": -8.31, "PBEsol": -7.46}, "agreement_between_methods": "The three methods agree on the sign. They span 0.85 eV, or 11% of their mean size.", "parts_in_r²SCAN_eV": {"initial_state": -7.14, "screening": -0.92}, "alignment_and_images_included_in_r²SCAN_eV": -0.38, "reference_sites_in_r²SCAN": [{"neighbours": "3 O at 1.28 to 1.29 Å and 3 Zr at 2.48 to 2.87 Å", "Bader_charge_e": 2.27}]}, {"line": "Zr 3d", "atom": "Zr3", "which": "the Zr whose bonds the defect changes most, or one of several such, which is on or near a site of its own, 2.4 Å from the nearest part of the defect", "neighbours_in_r²SCAN": "5 O at 2.04 to 2.14 Å and 2 C at 2.36 to 2.38 Å", "Bader_charge_in_r²SCAN_e": 2.56, "against": "the line of Zr in the perfect crystal", "shift_eV": {"r²SCAN": 0.37, "HSE06": 0.4, "PBEsol": 0.36}, "agreement_between_methods": "The three methods agree on the sign. They span 0.04 eV, or 11% of their mean size.", "parts_in_r²SCAN_eV": {"initial_state": 0.45, "screening": -0.08}, "alignment_and_images_included_in_r²SCAN_eV": 0.33, "reference_sites_in_r²SCAN": [{"neighbours": "7 O at 2.05 to 2.27 Å", "Bader_charge_e": 2.66}]}], "structure_in_r²SCAN": {"shape": "One C lies 0.99 Å from a 3-fold site of O, with 1 C at 1.25 Å, 4 Zr at 2.36 to 2.99 Å and 6 O at 2.59 to 2.98 Å. One C lies 0.95 Å from a 3-fold site of O, with 1 C at 1.25 Å, 4 Zr at 2.38 to 2.97 Å and 7 O at 2.62 to 3.01 Å. Those two atoms are 1.25 Å apart. The site of O that holds C is of kind 2 of 2, which has 3 Zr at 2.05 to 2.16 Å in the perfect crystal. The site of O that holds C is of kind 2 of 2, which has 3 Zr at 2.05 to 2.16 Å in the perfect crystal.", "largest_force_eV_per_Å": 0.03, "triplet_above_the_closed_shell_at_this_structure_and_k_point_eV": 2.97, "nearest_and_most_shifted_atoms": {"columns": "atom, x, y and z (Å from the defect's middle), Bader charge (e), and initial-state shift (eV; C 1s, O 1s and Zr 3d) from its own site in the perfect crystal, or for one of the defect's own atoms from its reference", "rows": ["C1 0.112 -0.586 0.183 – -6.99", "C2 -0.112 0.587 -0.183 – -7.14", "Zr3 2.176 0.161 -0.697 +2.56 +0.45", "Zr4 -1.147 2.772 -0.099 +2.62 +0.42", "Zr5 -1.235 -2.573 -0.191 +2.61 +0.37", "O6 -2.284 -1.004 1.063 -1.34 +0.20", "O7 0.183 -0.619 2.790 -1.28 +0.37", "O8 -0.420 2.184 1.873 -1.28 +0.23", "O9 -1.829 -1.097 -1.639 -1.35 +0.32", "Zr10 -0.685 0.436 -2.843 +2.64 +0.62", "O11 -2.076 1.641 -1.780 -1.35 +0.54", "Zr12 1.396 -2.107 2.087 +2.65 +0.56", "O13 1.114 -0.554 -2.415 -1.32 +0.62", "O14 2.861 -0.980 0.966 -1.36 +0.76", "O15 -2.694 1.567 0.822 -1.35 +0.28", "Zr16 -1.512 0.517 2.436 +2.67 +0.41", "O17 -0.314 -3.149 1.651 -1.30 +0.48", "O18 2.954 1.656 -1.849 -1.33 +0.73", "O19 3.509 -1.073 -1.633 -1.33 +0.58"]}, "references": {"C_i(+4)": "One C lies between the sites, with 3 O at 1.28 to 1.29 Å and 3 Zr at 2.48 to 2.87 Å."}, "primitive_cell_Å": ["5.1534 0.0000 -0.0098", "0.0000 5.2249 0.0000", "-0.8617 0.0000 5.2606"], "supercell_matrix": [[-1, -2, -1], [1, -2, 1], [-2, 1, 1]], "nearest_image_Å": 12.5}, "run_times": ["r²SCAN relaxation in VASP, with core levels and a triplet's single point, 2 runs (144 to 145 atoms): 816 to 1,590 s each on 16 vCPUs (AMD EPYC).", "r²SCAN relaxation of the perfect cell in VASP, with core levels and Bader charges (144 atoms): 405 s on 16 vCPUs (AMD EPYC).", "r²SCAN single point in VASP, and its Bader charges in critic2, 3 runs (144 to 145 atoms): 189 to 344 s each on 16 vCPUs (AMD EPYC, Intel Xeon).", "r²SCAN single points without a core hole and with each, in VASP, from a semilocal warm-up, 4 runs (144 to 145 atoms): 577 to 1,097 s each on 16 vCPUs (AMD EPYC, Intel Xeon).", "HSE06 single point without a core hole, in VASP, from a semilocal warm-up, 3 runs (144 to 145 atoms): 784 to 1,571 s each on 16 vCPUs (AMD EPYC).", "HSE06 single point with a core hole, in VASP, from a semilocal warm-up, 7 runs (144 to 145 atoms): 1,125 to 1,860 s each on 16 vCPUs (AMD EPYC).", "PBEsol single points without a core hole and with each, in VASP, from a semilocal warm-up, 4 runs (144 to 145 atoms): 239 to 523 s each on 16 vCPUs (AMD EPYC).", "PBEsol single point without a core hole, in VASP, from a semilocal warm-up (144 atoms): 140 s on 16 vCPUs (AMD EPYC)."]}